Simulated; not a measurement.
{"formula": "CaZn3Ge2", "space_group": "C2/m", "property": "Bader charges", "method": {"name": "r²SCAN, with Bader's analysis of the density", "program": "our DFT code", "known_error": "In our tests on over 100 crystals, our DFT code's and VASP's mean charges of an element differed by 0.01 e in the median, and by about 0.3 e at most, in perchlorates, where our DFT code's match a calculation with all the electrons."}, "notes": ["Sites are numbered by element in the order of the structure's list, and are given only where an element's atoms differ by 0.05 e or more.", "A Bader charge is not an oxidation state: in a salt it's usually smaller, and in an alloy it also counts how the atoms share the space.", "Our own script averages the atoms' charges, and gives any maximum of the density on a bond between two like atoms of a non-metal or metalloid to those atoms.", "Electrons between the atoms, as in an electride, count as an atom's unless the density has a maximum there."], "values": {"mean_charges_e": {"Ca": 1.41, "Zn": 0.13, "Ge": -0.9}, "charges_of_unlike_sites_e": {"Zn1": 0.08, "Zn2": 0.17, "Zn3": 0.14, "Ge1": -0.97, "Ge2": -0.82}, "mean_basin_volumes_Å3": {"Ca": 14.6, "Zn": 15.6, "Ge": 25.2}}, "structure": {"cell": {"a": 16.056, "b": 4.072, "c": 7.543, "beta": 114.91}, "sites": [["Ca", "4i", 0.1427, 0, 0.0565], ["Zn", "4i", 0.0474, 0, 0.3997], ["Zn", "4i", 0.3177, 0, 0.5554], ["Zn", "4i", 0.4005, 0, 0.3204], ["Ge", "4i", 0.2063, 0, 0.7086], ["Ge", "4i", 0.4857, 0, 0.8221]], "relaxed_in": "r²SCAN", "starting_structure": "a calculated one from the Alexandria database"}, "ground_state": {"method": "r²SCAN", "program": "our DFT code", "energy_above_hull_meV_per_atom": 82, "magnetic_order": "none"}, "run_times": {"this_property": ["Our DFT code, r²SCAN single point with Bader charges (12 atoms, 432 k-points): 20 s on 16 vCPUs (AMD EPYC)."]}}